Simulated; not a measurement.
{"formula": "CuBSeS", "space_group": "Cc", "property": "surface energy and band edges", "of": {"face": "(0 1 0)", "termination": "S, with B at 0.12 Å beneath it as cut"}, "method": {"name": "r²SCAN on a slab, with HSE06 for the band edges that are marked so", "program": "dft", "known_error": "In our tests on ten faces, ionisation energies were on average 0.4 eV off in HSE06 and 0.8 in r²SCAN, and up to 1.1 and 1.7 too low (MgO), and seven faces' affinities 0.3 and 0.4 eV off on average, and up to 0.9 and 1.2; the surface energy is untested."}, "notes": ["The band edges are the crystal's own, and leave out the face's states in the gap.", "The cut breaks 5.9 B–S (1.95 Å) and 5.9 Cu–Se (2.40 Å) bonds per nm², for the two new faces together.", "The slab is bare and stoichiometric. A learned potential (PET-OMat) chose its cut and starting positions, from which r²SCAN relaxed it, with its middle held. A reconstruction may have been missed.", "The remaining notes are on the crystal's structure and ground state.", "r²SCAN puts Cu's and Ag's filled d levels too high, so such a compound's gap is typically 0.6 to 1.1 eV too narrow, and can close."], "structure": {"cell": {"a": 7.272, "b": 7.272, "c": 5.846, "beta": 127.08}, "sites": [["Cu", "4a", 0, 0.137, 0], ["B", "4a", 0.0228, 0.385, 0.5011], ["Se", "4a", 0.165, 0.1479, 0.7502], ["S", "4a", 0.1161, 0.4019, 0.2516]], "relaxed_in": "r²SCAN", "starting_structure": "a calculated one from the Open Quantum Materials Database", "slab": {"atoms": 40, "thickness_A": 18.2, "surface_cell": {"a": 5.85, "b": 5.98, "gamma": 104.1}}}, "values": {"surface_energy_J_per_m2": 0.27, "ionisation_energy_eV": 5.0, "electron_affinity_eV": 3.35, "ionisation_energy_hse06_eV": 5.53, "electron_affinity_hse06_eV": 3.16, "gap_at_face_eV": 1.26, "empty_surface_states_below_conduction_bottom_eV": 0.38, "tensile_surface_stress_averaged_over_directions_N_per_m": 1.4, "outer_atoms_move_out_from_slab_middle_A": {"S": 0.29}}, "ground_state": {"method": "r²SCAN", "program": "dft", "energy_above_hull_meV_per_atom": 35, "magnetic_order": "none"}, "notes_on_the_results": {"notes": ["Another cut of this face gives 0.35 J/m²."]}, "run_times": {"this_property": ["The learned potential PET-OMat, first guess at the structure, which DFT may not use (8 atoms): 12 s on 4 vCPUs (Intel Xeon).", "The learned potential PET-OMat, screening and relaxations of candidate slabs, 3 runs (at most 128 atoms): from 74 s (1 face) to 3.5 min (13 faces) on 16 vCPUs, summing to 7.4 min.", "r²SCAN relaxation in a fixed cell, 2 runs (24 atoms, 9 k-points, cell with vacuum, 5 steps): 28 to 31 s each on 4 vCPUs (AMD EPYC).", "r²SCAN single point, 5 runs: from 9 s (8 atoms, 112 k-points) to 41 s (24 atoms, 16 k-points, cell with vacuum) on 4 vCPUs (AMD EPYC), summing to 1.8 min.", "r²SCAN relaxation in a fixed cell, 6 runs (cell with vacuum): from 17 s (24 atoms, 9 k-points, 5 steps) to 90 s (72 atoms, 10 k-points, 5 steps) on 16 vCPUs (AMD EPYC), summing to 3.6 min.", "r²SCAN single point, 11 runs: from 12 s (24 atoms, 16 k-points, cell with vacuum) to 2.6 min (72 atoms, 44 k-points, cell with vacuum) on 16 vCPUs (AMD EPYC), summing to 7.8 min.", "r²SCAN single point, 4 runs: from 15 s (8 atoms, 112 k-points) to 23 s (24 atoms, 9 k-points, cell with vacuum) on 4 vCPUs (AMD EPYC), summing to 80 s.", "r²SCAN single point with band energies, 4 runs (cell with vacuum): from 48 s (40 atoms, 16 k-points, bands at 38 k-points) to 2.5 min (72 atoms, 18 k-points, bands at 22 k-points) on 16 vCPUs (AMD EPYC), summing to 5.3 min.", "r²SCAN single point with band energies, 2 runs (8 atoms, bands at 1 k-point): 8 s (75 k-points) and 9 s (60 k-points) on 4 vCPUs (AMD EPYC).", "HSE06 single point with band energies (8 atoms, 75 k-points, bands at 2 k-points): 16 s on 16 vCPUs (AMD EPYC).", "HSE06 single point, 4 runs (cell with vacuum): from 38 s (24 atoms, 9 k-points) to 3.7 min (48 atoms, 8 k-points) on 16 vCPUs (AMD EPYC), summing to 5.9 min.", "Together these used 8.4 vCPU-hours.", "These runs were for 4 cuts of its faces together."]}}